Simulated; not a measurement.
{"formula": "GaV4Te4Se4", "space_group": "F-43m", "property": "electric field gradients and quadrupole couplings", "method": {"name": "r²SCAN", "program": "dft", "known_error": "In our tests on 74 crystals, none a known magnet or with a U, 83 quadrupole couplings lay typically 10% from the measured ones, but small ones can be far off, and in four salts with nearly degenerate d orbitals Fe's Mössbauer splittings were mostly 1.6 to 3 times too large."}, "notes": ["The gradients are for atoms at rest. Vzz is the tensor's principal value of largest size. A coupling is the size of eQVzz/h, for the isotope's tabulated quadrupole moment Q (Stone, IAEA, INDC(NDS)-0833, 2021).", "Spin–orbit coupling is left out, which can move the gradients at and beside Te. In our tests it moved some heavy elements' by next to nothing, and Bi's in Bi₂Se₃ by over half.", "The gradients are those of the magnetic state, whose order, uneven filling of the orbitals or slight distortion can give a site a gradient or an asymmetry that the structure's symmetry forbids. Where it makes a site's atoms differ, the largest is given. An NQR line leaves out the hyperfine field of that order, which would split it.", "The remaining notes are on the crystal's structure and ground state.", "r²SCAN can choose the wrong magnetic order, or give one to a crystal that really has none."], "caution": "The crystal's structure or ground state is in some doubt; see the notes after the results.", "values": {"sites": {"Ga": {"Vzz_1e21_V_per_m2": 0.0}, "V": {"Vzz_1e21_V_per_m2": -0.38, "asymmetry": 0.0, "Vzz_axis": "along ⟨111⟩", "isotope": "51V", "quadrupole_coupling_size_MHz": 0.479, "highest_NQR_line_MHz": 0.103}, "Te": {"Vzz_1e21_V_per_m2": 18.1, "asymmetry": 0.0}, "Se": {"Vzz_1e21_V_per_m2": -9.05, "asymmetry": 0.0}}}, "structure": {"cell": {"a": 10.748}, "sites": [["Ga", "4a", 0, 0, 0], ["V", "16e", 0.4014, 0.4014, 0.4014], ["Te", "16e", 0.1373, 0.1373, 0.1373], ["Se", "16e", 0.6257, 0.6257, 0.6257]], "relaxed_in": "r²SCAN", "starting_structure": "a calculated one, made by putting other elements into a structure from the Materials Project or the Crystallography Open Database and relaxing it with the learned potential PET-OMat"}, "ground_state": {"method": "r²SCAN", "program": "dft", "energy_above_hull_meV_per_atom": 36, "magnetic_order": "ferromagnetic"}, "notes_on_the_results": {"notes": ["Among the atoms of V, Vzz lies along 4 different directions.", "By Löwdin's projections, V's d orbitals hold 3.83 electrons, and dxy + dx²−y² − (dxz + dyz)/2 − dz² is −0.14, with z along the axis of Vzz. These counts move charge from anions to cations, so they compare only between sites with like neighbours, and to about 0.03 electron. A positive imbalance makes Vzz more positive, but uneven p orbitals, which aren't counted, often outweigh it.", "The remaining notes are on the crystal's structure and ground state.", "Without a U, the gap in r²SCAN of a compound with moments on an open d shell can be several times too narrow."]}, "run_times": {"this_property": ["r²SCAN single point with electric field gradients (13 atoms, 128 k-points, spin-polarised): 52 s on 4 vCPUs (AMD EPYC).", "r²SCAN single point (13 atoms, 128 k-points, spin-polarised): 54 s on 4 vCPUs (AMD EPYC).", "Together these used 7.1 vCPU-minutes."]}}